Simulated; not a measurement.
{"formula": "ZnIn4Sn", "space_group": "P2_1/c", "property": "electric field gradients and quadrupole couplings", "method": {"name": "r²SCAN", "program": "dft", "known_error": "In our tests on 74 crystals, 83 quadrupole couplings of various elements lay typically 10% from the measured ones, and within 25% four times in five, though small ones can be far off."}, "notes": ["The gradients are for atoms at rest. Vzz is the tensor's principal value of largest size. A coupling is the size of eQVzz/h, for the isotope's tabulated quadrupole moment Q (Stone, IAEA, INDC(NDS)-0833, 2021). A site's number counts its element's sites in the structure's order.", "Spin–orbit coupling is left out, which can move the gradients at and beside In and Sn. In our tests it moved some heavy elements' by next to nothing, and Bi's in Bi₂Se₃ by over half.", "The remaining notes are on the crystal's structure and ground state.", "r²SCAN puts grey tin, the reference for Sn, about 0.1 eV per atom too far below white tin, the metal (against the real difference in Mehl et al., arXiv:2010.07168). So a metal's formation energy can be about 0.1 eV too high for each Sn atom, as our fit to measured intermetallics also finds, with a wide scatter. That changes its energy above the hull only where elemental Sn is a competing phase."], "caution": "Some of these results are doubtful; see the notes after them.", "structure": {"cell": {"a": 4.329, "b": 8.806, "c": 16.067, "beta": 94.03}, "sites": [["Zn", "4e", 0.2358, 0.0794, 0.4783], ["In", "4e", 0.1181, 0.2741, 0.7312], ["In", "4e", 0.1963, 0.1054, 0.9468], ["In", "4e", 0.2667, 0.741, 0.9294], ["In", "4e", 0.3016, 0.5552, 0.1452], ["Sn", "4e", 0.3633, 0.5802, 0.6875]], "relaxed_in": "r²SCAN", "starting_structure": "a calculated one from the Alexandria database"}, "values": {"sites": {"Zn": {"Vzz_1e21_V_per_m2": 2.41, "asymmetry": 0.78, "isotope": "67Zn", "quadrupole_coupling_size_MHz": 7.12, "highest_NQR_line_MHz": 1.95}, "In1": {"Vzz_1e21_V_per_m2": 4.66, "asymmetry": 0.71, "Vzz_axis": "towards a neighbouring In", "isotope": "115In", "quadrupole_coupling_size_MHz": 87.0, "highest_NQR_line_MHz": 13.9}, "In2": {"Vzz_1e21_V_per_m2": 8.45, "asymmetry": 0.39, "Vzz_axis": "at 79° to its shortest bond (to Zn)", "isotope": "115In", "quadrupole_coupling_size_MHz": 158, "highest_NQR_line_MHz": 26.0}, "In3": {"Vzz_1e21_V_per_m2": 7.07, "asymmetry": 0.98, "isotope": "115In", "quadrupole_coupling_size_MHz": 132, "highest_NQR_line_MHz": 20.2}, "In4": {"Vzz_1e21_V_per_m2": -6.25, "asymmetry": 0.86, "Vzz_axis": "at 22° to its shortest bond (to Zn)", "isotope": "115In", "quadrupole_coupling_size_MHz": 117, "highest_NQR_line_MHz": 18.2}, "Sn": {"Vzz_1e21_V_per_m2": -5.73, "asymmetry": 0.64}}}, "ground_state": {"method": "r²SCAN", "program": "dft", "energy_above_hull_meV_per_atom": 62, "magnetic_order": "none"}, "notes_on_the_results": {"notes": ["By Löwdin's projections, In2's p orbital along the axis of Vzz holds 0.53 electrons, and the two across it 0.68 each on average; In3's p orbital along the axis of Vzz holds 0.56 electrons, and the two across it 0.69 each on average; In4's p orbital along the axis of Vzz holds 0.75 electrons, and the two across it 0.60 each on average. These counts move charge from anions to cations, so they compare only between sites with like neighbours, and to about 0.03 electron. In our tests an imbalance of under 0.2 electron followed the gradient poorly.", "At Zn and Sn, a coarser mesh of k-points may change the gradient by up to a quarter, or by 0.04 × 10²¹ V/m² where it is small.", "Where the asymmetry is near 1, Vzz's sign and axis say little.", "The remaining notes are on the crystal's structure and ground state.", "The crystal's relaxation moved far from the starting structure.", "Started from a learned potential's guess instead, DFT relaxes the crystal into another form, with space group P2_1/c and 25.31 Å³ per atom, which is 3 meV per atom lower."]}, "run_times": {"this_property": ["r²SCAN single point with electric field gradients, 2 runs (24 atoms): 17 s (150 k-points) and 56 s (320 k-points) on 16 vCPUs.", "r²SCAN single point (24 atoms, 150 k-points): 66 s on 16 vCPUs (Intel Xeon).", "Together these used 37 vCPU-minutes."]}}